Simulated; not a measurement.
{"formula": "SnOF2", "space_group": "Pca2_1", "property": "Bader charges", "method": {"name": "r²SCAN+rVV10, with Bader's analysis of the density", "program": "our DFT code", "known_error": "In our tests on over 100 crystals, our DFT code's and VASP's mean charges of an element differed by 0.01 e in the median, and by about 0.3 e at most, in perchlorates, where our DFT code's match a calculation with all the electrons."}, "notes": ["Sites are numbered by element in the order of the structure's list, and are given only where an element's atoms differ by 0.05 e or more.", "A Bader charge is not an oxidation state: in a salt it's usually smaller, and in an alloy it also counts how the atoms share the space.", "Our own script averages the atoms' charges, and gives any maximum of the density on a bond between two like atoms of a non-metal or metalloid to those atoms.", "The values leave out spin–orbit coupling.", "The remaining notes are on the crystal's structure and ground state.", "The gap of a halide in r²SCAN+rVV10 is typically 25 to 35% too narrow, by our tests."], "structure": {"cell": {"a": 5.159, "b": 7.509, "c": 5.164}, "sites": [["Sn", "4a", 0.0125, 0.1674, 0], ["O", "4a", 0.1461, 0.0628, 0.3478], ["F", "4a", 0.1701, 0.3881, 0.0748], ["F", "4a", 0.1811, 0.7407, 0.1782]], "relaxed_in": "r²SCAN+rVV10", "starting_structure": "a calculated one from the Open Quantum Materials Database"}, "values": {"mean_charges_e": {"Sn": 2.71, "O": -1.29, "F": -0.71}, "charges_of_unlike_sites_e": {"F1": -0.68, "F2": -0.73}, "mean_basin_volumes_Å3": {"Sn": 9.7, "O": 12.2, "F": 14.1}}, "ground_state": {"method": "r²SCAN+rVV10", "program": "our DFT code", "energy_above_hull_meV_per_atom": 90, "magnetic_order": "none"}, "run_times": {"this_property": ["Our DFT code, r²SCAN+rVV10 single point with Bader charges (16 atoms, 200 k-points): 42 s on 4 vCPUs (AMD EPYC)."]}}